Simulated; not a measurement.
{"formula": "Y3ZnN", "space_group": "Cmcm", "property": "a calculation that gave no result", "of": {"calculation": "magnetocrystalline anisotropy", "settings": {"functional": "r2SCAN", "self-consistent": false}}, "method": {"name": "magnetocrystalline anisotropy, for the crystal as relaxed in r²SCAN", "program": "dft"}, "notes": ["The remaining notes are on the crystal's structure and ground state.", "r²SCAN can give a metal moments that are too large, or that the real one lacks, and can choose the wrong order."], "caution": "The crystal's structure or ground state is in some doubt; see the notes after the results.", "structure": {"cell": {"a": 3.582, "b": 12.548, "c": 9.542}, "sites": [["Y", "4c", 0, 0.0582, 0.25], ["Y", "8f", 0, 0.3759, 0.0556], ["Zn", "4c", 0, 0.7459, 0.25], ["N", "4a", 0, 0, 0]], "relaxed_in": "r²SCAN", "starting_structure": "a calculated one from the Alexandria database"}, "ground_state": {"method": "r²SCAN", "program": "dft", "energy_above_hull_meV_per_atom": 71, "magnetic_order": "ferromagnetic", "kind_of_order_is_decided_in_this_method": false}, "notes_on_the_results": {"notes": ["The anisotropy is not settled, since the spins' response to spin–orbit coupling could not be solved.", "The remaining notes are on the crystal's structure and ground state.", "The crystal lies 71 meV per atom above another structure of this formula, one from Alexandria in space group Pnma."]}, "run_times": {"this_calculation": ["r²SCAN single point with force-theorem magnetic anisotropy, stopped by an error (10 atoms, 192 k-points, spin-polarised): 39 s on 16 vCPUs (AMD EPYC)."]}}